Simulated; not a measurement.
{"formula": "CaC2", "space_group": "I4/mmm", "property": "surface energy and band edges", "of": {"face": "(3 1 0)", "termination": "half a plane of CaC2, with CaC2 at 1.22 Å beneath it as cut"}, "method": {"name": "r²SCAN on a slab, with HSE06 for the band edges that are marked so", "program": "dft", "known_error": "In our tests on ten faces, ionisation energies were on average 0.4 eV off in HSE06 and 0.8 in r²SCAN, and up to 1.1 and 1.7 too low (MgO), and seven faces' affinities 0.3 and 0.4 eV off on average, and up to 0.9 and 1.2; the surface energy is untested."}, "notes": ["The cut leaves half of one plane on each side, and a face that ends in a whole plane can have very different values.", "The cut breaks 30.7 Ca–C (2.80 Å) bonds per nm², for the two new faces together.", "The slab is bare and stoichiometric. A learned potential (PET-OMat) chose its cut and starting positions, from which r²SCAN relaxed it, with its middle held. A reconstruction may have been missed.", "The remaining notes are on the crystal's structure and ground state.", "The gap in r²SCAN is typically 20 to 30% too narrow, by our tests."], "structure": {"cell": {"a": 3.866, "c": 6.393}, "sites": [["Ca", "2a", 0, 0, 0], ["C", "4e", 0, 0, 0.4021]], "relaxed_in": "r²SCAN", "starting_structure": "a calculated one from the Materials Project", "slab": {"atoms": 90, "thickness_A": 18.3, "surface_cell": {"a": 6.39, "b": 12.23, "gamma": 90.0}}}, "values": {"surface_energy_J_per_m2": 0.76, "ionisation_energy_eV": 5.36, "electron_affinity_eV": 3.7, "ionisation_energy_hse06_eV": 6.01, "electron_affinity_hse06_eV": 3.4, "gap_at_face_eV": 1.66, "tensile_surface_stress_averaged_over_directions_N_per_m": 0.6, "outer_atoms_move_out_from_slab_middle_A": {"C": 0.08, "Ca": -0.15}}, "ground_state": {"method": "r²SCAN", "program": "dft", "energy_above_hull_meV_per_atom": 94, "magnetic_order": "none"}, "notes_on_the_results": {"notes": ["Another cut of this face gives 0.73 J/m²."]}, "run_times": {"this_property": ["The learned potential PET-OMat, first guess at the structure, which DFT may not use (3 atoms): 10 s on 4 vCPUs (AMD EPYC).", "The learned potential PET-OMat, screening and relaxations of candidate slabs, 3 runs (at most 128 atoms): from 65 s (1 face) to 3.1 min (13 faces) on 16 vCPUs, summing to 6.1 min.", "r²SCAN relaxation in a fixed cell (18 atoms, 16 k-points, cell with vacuum, 3 steps): 11 s on 4 vCPUs (AMD EPYC).", "r²SCAN relaxation in a fixed cell, 7 runs (cell with vacuum): from 9 s (24 atoms, 16 k-points, 2 steps) to 35 s (90 atoms, 6 k-points, 5 steps) on 16 vCPUs (AMD EPYC), summing to 2.1 min.", "r²SCAN single point, 11 runs: from 4 s (3 atoms, 225 k-points) to 25 s (60 atoms, 2 k-points, cell with vacuum) on 4 vCPUs (AMD EPYC), summing to 2.0 min.", "r²SCAN single point, 5 runs (cell with vacuum): from 9 s (21 atoms, 36 k-points) to 42 s (90 atoms, 8 k-points) on 16 vCPUs (AMD EPYC), summing to 1.8 min.", "r²SCAN single point with band energies, 4 runs (cell with vacuum): from 15 s (24 atoms, 25 k-points, bands at 34 k-points) to 73 s (90 atoms, 8 k-points, bands at 14 k-points) on 16 vCPUs (AMD EPYC), summing to 2.2 min.", "r²SCAN single point with band energies, 2 runs (3 atoms, bands at 1 k-point): 4 s (6×6×6 k-mesh) and 4 s (128 k-points) on 4 vCPUs (AMD EPYC).", "HSE06 single point with band energies (3 atoms, 6×6×6 k-mesh, bands at 3 k-points): 7 s on 16 vCPUs (AMD EPYC).", "HSE06 single point, 4 runs (cell with vacuum): from 31 s (18 atoms, 9 k-points) to 4.8 min (60 atoms, 2 k-points) on 16 vCPUs (AMD EPYC), summing to 9.2 min.", "Together these used 5.9 vCPU-hours.", "These runs were for 4 cuts of its faces together."]}}